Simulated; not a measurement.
{"formula": "BiTi8O7", "space_group": "Cmmm", "property": "band gap", "method": {"name": "HSE06, without phonons or spin–orbit coupling", "program": "dft", "known_error": "In our tests HSE06 left no gap in two magnets that are measured to have one of about 1 eV or more."}, "notes": ["The calculation keeps the crystal's symmetry, so it could miss a gap that needs orbitals or charges to order, or atoms to pair.", "The remaining notes are on the crystal's structure and ground state.", "Without a U, r²SCAN can turn an insulating oxide or halide with moments into a metal."], "caution": "Some of these results are doubtful; see the notes after them.", "values": {"band_gap_eV": 0.0, "sizes_of_the_largest_moments_within_atomic_spheres_μB": {"Ti": 0.37}}, "structure": {"cell": {"a": 7.791, "b": 16.872, "c": 3.02}, "sites": [["Bi", "2a", 0, 0, 0], ["Ti", "4h", 0.328, 0, 0.5], ["Ti", "4j", 0, 0.2957, 0.5], ["Ti", "8p", 0.1841, 0.1713, 0], ["O", "2b", 0.5, 0, 0], ["O", "4j", 0, 0.1778, 0.5], ["O", "8q", 0.1777, 0.3795, 0.5]], "relaxed_in": "r²SCAN", "starting_structure": "a calculated one from the Materials Project"}, "ground_state": {"method": "r²SCAN", "program": "dft", "energy_above_hull_meV_per_atom": 29, "band_gap_eV": 0.0, "band_gap_with_spin_orbit_eV": 0.0, "magnetic_order": "ferromagnetic", "kind_of_order_is_decided_in_this_method": false}, "notes_on_the_results": {"notes": ["Neither spin has a gap at the Fermi level in HSE06.", "HSE06's run for the gap ends with other moments than the ground state's: the net moment per formula unit goes from 0.90 to 1.20 μB.", "The remaining notes are on the crystal's structure and ground state.", "The magnetic order is undecided, since the lowest states are too close to rank with confidence. DFT often gives a metal weak moments that the real one lacks, so this one's may not be real."]}, "run_times": {"this_property": ["HSE06 single point with band energies, 2 runs (16 atoms, 80 k-points, bands at 12 k-points, spin-polarised): 2.8 to 4.6 h each on 16 vCPUs (Intel Xeon).", "PBEsol+U single point, 3 runs (16 atoms, 15 k-points, spin-polarised): 17 to 45 s each on 4 vCPUs, summing to 91 s.", "PBEsol+U search for the lowest filling of the orbitals (16 atoms, 15 k-points, spin-polarised, light settings): 2.2 min on 4 vCPUs (AMD EPYC).", "Together these used 118 vCPU-hours."]}}